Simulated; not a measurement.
{"formula": "CsNpVBr6", "space_group": "P312", "property": "magnetic ordering temperature, exchange couplings and magnons", "method": {"name": "r²SCAN+U (U = 1 eV on Np and 1 eV on V) fit to collinear orders' energies, with a classical Monte Carlo", "program": "The DFT code and UppASD 6.0.2", "known_error": "On oxides and fluorides with a U it was mostly too low, and came within a quarter of the measured ordering temperature for 7 of 9 in our first test but only 1 of 11 in a second, where it gave 0.1 to 2 times the measured one, and it was far too high for a ferromagnetic iodide."}, "notes": ["These values belong to the calculated collinear order, which may well not be the real one, and another order would have others.", "The couplings are from the energies of collinear orders, with the relaxed crystal held. 13 runs were made, in cells of up to 18 atoms. The k-meshes have 18 to 48 points.", "The Curie–Weiss temperature is much rougher than an ordering temperature, and can have the wrong sign where couplings compete.", "With a U the couplings and magnons may still be too strong. Classical spins order too low, which can hide that in the temperature.", "The remaining notes are on the crystal's structure and ground state.", "The ground state's moments on neptunium are the spins alone, without the orbital moments that spin–orbit coupling brings. The real moments on neptunium, and their order, may be quite different, or they may vanish.", "In our tests on five chlorides and bromides, the gap in r²SCAN with a U was up to 1.5 eV too narrow.", "r²SCAN+U can choose the wrong magnetic order, or give one to a crystal that really has none."], "caution": "Some of these results are doubtful; see the notes after them.", "values": {"curie_temperature_K": null}, "structure": {"cell": {"a": 7.151, "c": 8.306}, "sites": [["Cs", "1a", 0, 0, 0], ["Np", "1d", "1/3", "2/3", 0.5], ["V", "1f", "2/3", "1/3", 0.5], ["Br", "6l", 0.3752, 0.0245, 0.3065]], "relaxed_in": "r²SCAN+U (U = 1 eV on Np and 1 eV on V)", "starting_structure": "a calculated one from the Alexandria database"}, "ground_state": {"method": "r²SCAN+U", "program": "dft", "energy_above_hull_meV_per_atom": 50, "magnetic_order": "ferromagnetic", "kind_of_order_is_decided_in_this_method": false}, "notes_on_the_results": {"notes": ["Because of the f moments of Np, none of the figures below is given as a value.", "They are fitted to E = −Σ J e·e over pairs of unit vectors, so a positive J favours parallel spins. There are 6 couplings, out to 8.3 Å, which take in those of longer bonds. Of the couplings, 3 are too small to tell from none, and taken as none. The fit misses the energies by 0.01 meV per spin, where those energies span 18 meV per spin. The spins are Np 4.0 and V 3.0 μB, by the orders' net moments. Spin–orbit coupling is left out, and the functional describes the f moments of Np badly, so what follows may be far from the truth. One of the orders lies 14 meV per spin below the calculated order.", "The chief couplings in meV, each with the first atom's number of such neighbours: Np–V −2.96 (3 at 4.13 Å), +4.16 (3 at 8.26 Å); V–V −4.19 (6 at 7.15 Å).", "All of one atom's couplings add up to: Np +3.59, V −21.5 meV.", "Cooled in UppASD, the model ends in a spiral or canted state, 14 meV per spin below this order. In that state the Np–V pairs at 4.13 Å that are parallel in this order have a mean cosine of −0.33, and the V–V pairs at 7.15 Å that are parallel in this order have a mean cosine of −0.33.", "In a classical Monte Carlo (UppASD) the cooled state orders at 33 K, against 78 K in mean field. That state isn't the collinear order that was calculated. In one direction its order has next to no stiffness, since its layers or chains are hardly coupled or since couplings cancel, and a lone layer or chain of such spins never quite orders. So the Monte Carlo's figure is only an estimate: the temperature at which the order spreads across the finite sample that was simulated, or across one of its layers. Whether and where the real crystal orders would depend on its anisotropy and on quantum fluctuations, which are left out. The Curie–Weiss temperature is −22 K for these classical spins.", "With the same couplings, quantum spins that all had one S would have mean-field and Curie–Weiss temperatures (S + 1)/S times as large as these classical ones. But the model's moments differ in size, and if the real spins do too, no such factor holds.", "The remaining notes are on the crystal's structure and ground state.", "The magnetic order is undecided, since the lowest states are too close to rank with confidence."]}, "run_times": {"this_property": ["r²SCAN+U single point, 12 runs (spin-polarised): from 45 s (9 atoms, 48 k-points) to 12 min (18 atoms, 18 k-points) on 4 vCPUs (Intel Xeon), summing to 55 min.", "r²SCAN+U single point (18 atoms, 18 k-points, spin-polarised): 4.3 min on 16 vCPUs (Intel Xeon).", "r²SCAN+U single point, with its SCF unconverged (18 atoms, 18 k-points, spin-polarised): 17 min on 4 vCPUs (Intel Xeon).", "UppASD, classical Heisenberg Monte Carlo temperature scan with the model's ground state (2 spins and 9 couplings per cell, supercells of some thousands of spins): 70 s on 16 vCPUs (AMD EPYC).", "Together these used 6.3 vCPU-hours."]}}